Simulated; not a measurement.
{"formula": "Y4Sc3", "space_group": "C2/m", "property": "Bader charges", "method": {"name": "r²SCAN, with Bader's analysis of the density", "program": "our DFT code", "known_error": "In our tests on over 100 crystals, our DFT code's and VASP's mean charges of an element differed by 0.01 e in the median, and by about 0.3 e at most, in perchlorates, where our DFT code's match a calculation with all the electrons."}, "notes": ["Sites are numbered by element in the order of the structure's list, and are given only where an element's atoms differ by 0.05 e or more.", "A Bader charge is not an oxidation state: in a salt it's usually smaller, and in an alloy it also counts how the atoms share the space.", "Our own script averages the atoms' charges, and gives any maximum of the density on a bond between two like atoms of a non-metal or metalloid to those atoms.", "Electrons between the atoms, as in an electride, count as an atom's unless the density has a maximum there.", "The remaining notes are on the crystal's structure and ground state.", "r²SCAN can give a metal moments that are too large, or that the real one lacks, and can choose the wrong order."], "structure": {"cell": {"a": 11.135, "b": 5.104, "c": 7.377, "beta": 94.93}, "sites": [["Y", "4i", 0.1452, 0, 0.4246], ["Y", "4i", 0.4317, 0, 0.2754], ["Sc", "2a", 0, 0, 0], ["Sc", "4i", 0.2814, 0, 0.8604]], "relaxed_in": "r²SCAN", "starting_structure": "a calculated one from the Alexandria database"}, "values": {"mean_charges_e": {"Y": 0.37, "Sc": -0.44}, "charges_of_unlike_sites_e": {"Sc1": -0.57, "Sc2": -0.38}, "mean_basin_volumes_Å3": {"Y": 28.1, "Sc": 31.7}, "electrons_outside_the_atoms_per_formula_unit": 0.16}, "ground_state": {"method": "r²SCAN", "program": "our DFT code", "energy_above_hull_meV_per_atom": 96, "magnetic_order": "antiferromagnetic"}, "notes_on_the_results": {"notes": ["The density has maxima away from the nuclei, whose 0.16 electrons per formula unit belong to no atom."]}, "run_times": {"this_property": ["Our DFT code, r²SCAN single point with Bader charges, 2 runs (14 atoms, 256 k-points, spin-polarised): 2.0 to 3.7 min each on 16 vCPUs (Intel Xeon)."]}}